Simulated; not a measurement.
{"formula": "WNi2Rh", "space_group": "Pnma", "property": "optical response and colour of a metal", "method": {"name": "r²SCAN", "program": "dft", "known_error": "In our tests on 21 metals, its reflectance near 633 nm missed the measured one by 4 percentage points in the median, but by 19 to 28 in copper, TiN and AuAl₂, and in an earlier test by 38 in VN."}, "notes": ["The spectrum is that of independent particles, without local fields or spin–orbit coupling. The free electrons' damping isn't calculated, but taken as 0.1 eV. The transitions between bands are smeared by 0.1 eV, and their lifetimes, which would smooth peaks and dips, are left out.", "A reflectance is a flat surface's at normal incidence, and the colour is that of its mirror reflection in daylight. They and ε are means over polarisations. The film is free-standing and has that mean ε, and the sunlight is AM1.5G. The sphere is far smaller than the wavelength, and a value for a range is a mean over photon energy.", "The lowest plasmon is taken as the first energy at which ε₁ rises through zero with an ε₂ under 2, or under 5 if that zero is sharp. The strongest peak of energy loss can lie far higher. Over 8 eV ε₁ often grazes zero, so the plasmon can be many eV wide, and another zero could have counted. Its energy hasn't been tested against measurement."], "values": {"unscreened_plasma_energy_of_free_electrons_eV": 3.26, "least_unscreened_plasma_energy_over_polarisations_eV": 2.54, "polarisation_of_plasmon_and_onset": "along c", "lowest_plasmon_eV": 14.87, "interband_onset_eV": null, "reflectance_percent": {"450 nm": 64, "550 nm": 62, "633 nm": 60, "650 nm": 60}, "permittivity_at_633_nm": {"ε1": 15, "ε2": 38}, "interband_ε2": {"0.5 eV": 53, "0.75 eV": 55, "1 eV": 50, "1.25 eV": 42, "1.5 eV": 34, "2 eV": 38, "3 eV": 32, "5 eV": 9.2}, "colour_CIELAB": {"L*": 83, "a*": 0, "b*": -2, "C*": 2}, "sunlight_absorbed_by_an_opaque_piece_percent": 38, "daylight_through_a_10_nm_film_percent": 10, "width_of_hyperbolic_range_eV": 0.0, "absorption_of_a_small_sphere_in_water_um2_per_um3": {"400 to 700 nm": 6.7, "700 to 1350 nm": 3.1}, "mean_interband_ε2_from_800_to_2500_nm": 47}, "structure": {"cell": {"a": 9.139, "b": 4.222, "c": 5.173}, "sites": [["W", "4c", 0.0774, 0.25, 0.2462], ["Ni", "4c", 0.0811, 0.25, 0.7582], ["Ni", "4c", 0.3367, 0.25, 0.4972], ["Rh", "4c", 0.331, 0.25, 0.9998]], "relaxed_in": "r²SCAN", "starting_structure": "a guess, made by putting other elements into another crystal's structure, and relaxing or resizing it with learned potentials"}, "ground_state": {"method": "r²SCAN", "program": "dft", "energy_above_hull_meV_per_atom": 0, "magnetic_order": "none"}, "notes_on_the_results": {"notes": ["The free electrons' plasma energy is 3.26 eV (2.5 along a, 3.5 along b and 3.6 along c). The plasmon is given for light polarised along c, where the crystal conducts best. That polarisation's ε₁ first rises through zero at 0.51 eV, but with an ε₂ of 65 that is too damped to count as a plasmon. The lowest zero that is sharp, or has little loss, is the plasmon at 14.87 eV.", "For light polarised along c, the ε₂ of the transitions between bands is already over 1 at 0.3 eV, the lowest energy that is looked at, so no onset is given. A clear window, in which it stays under 1 just above the plasmon, is looked for only where the plasmon lies under 5 eV.", "At 633 nm, depending on the polarisation, it reflects 59% along a, 60% along b and 61% along c, a contrast of 2 points.", "The absorption of a small sphere of it in water has no strong, clear peak between 0.5 and 5 eV, but rises to 53 μm² per μm³ by 5 eV. The sphere's plasmon needs ε₁ near −3.5 and a small ε₂.", "From 2.56 eV to 2.79 eV, ε₁ is negative for one polarisation and positive for another, and that is the widest of several such stretches. But to count as hyperbolic it has to be larger in size than ε₂ in both, and no such range is 0.05 eV wide. Within that stretch it comes nearest at 2.66 eV, where ε is 3.3 + 39i along a, 0.62 + 38i along b and −3.4 + 38i along c."]}, "run_times": {"this_property": ["r²SCAN single point with independent-particle optics (16 atoms, 320 k-points, 160-point k-mesh for the optics, 280 bands, k·p interpolation between the k-points): 5.7 min on 4 vCPUs (AMD EPYC)."]}}